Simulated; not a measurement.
{"formula": "AgAl(SeO4)2", "space_group": "C2/m", "property": "spin–orbit splittings at the band edges", "method": {"name": "r²SCAN with spin–orbit coupling", "program": "dft", "known_error": "In our tests on 11 semiconductors with no atom heavier than tellurium, r²SCAN's split-off energies were typically 5% under the measured ones (in Carrier and Wei, arXiv:cond-mat/0403409), while its gaps are usually too narrow, and its spin splittings have had only one test against measurement (Sakano et al., arXiv:1205.3005)."}, "notes": ["The bands, and so the gap, were made self-consistent with spin–orbit coupling, with no atom moved.", "The crystal has an inversion, which with time reversal keeps every level twofold, so no band's spins are split.", "Coordinates of k are in the reciprocal axes of the conventional cell.", "The remaining notes are on the crystal's structure and ground state.", "r²SCAN puts Cu's and Ag's filled d levels too high, so such a compound's gap is typically 0.8 to 1.5 eV too narrow, and can close."], "structure": {"cell": {"a": 8.101, "b": 5.314, "c": 7.237, "beta": 87.74}, "sites": [["Ag", "2a", 0, 0, 0], ["Al", "2c", 0, 0, 0.5], ["Se", "4i", 0.3627, 0, 0.2863], ["O", "4i", 0.2276, 0, 0.4617], ["O", "4i", 0.2903, 0, 0.0822], ["O", "8j", 0.0172, 0.2488, 0.6905]], "relaxed_in": "r²SCAN", "starting_structure": "a calculated one, made by putting other elements into a structure from the Materials Project or the Crystallography Open Database and relaxing it with the learned potential PET-OMat"}, "values": {"r²SCAN_gap_without_the_coupling_eV": 2.39, "r²SCAN_gap_with_the_coupling_eV": 2.33, "valence_top_at": "zone-boundary point k = (0.5, 0.5, 0.5)", "conduction_bottom_at": "Γ", "valence_spin_splitting_meV": 0, "valence_spin_splitting_coefficient_α_eV_Å": 0, "conduction_spin_splitting_meV": 0, "conduction_spin_splitting_coefficient_α_eV_Å": 0}, "ground_state": {"method": "r²SCAN", "program": "dft", "energy_above_hull_meV_per_atom": 0, "magnetic_order": "none"}, "notes_on_the_results": {"notes": ["Without the coupling, neither edge is a threefold level that lies clear of the other bands, so no split-off energy is given."]}, "run_times": {"this_property": ["r²SCAN+SOC single point with band energies (12 atoms, 64 k-points, with a search for the band edges over many further k-points): 9 s on 16 vCPUs (AMD EPYC)."]}}